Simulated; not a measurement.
{"material": "amorphous Ni₆₈Si₂₇Ta₅", "nominal_atomic_percent": {"Ni": 68.0, "Si": 27.0, "Ta": 5.0}, "how_its_cells_were_made": "The learned potential PET-MAD-S 1.6 cooled 6 melts of about 100 atoms (starting temperature 1700 to 2000 K) at 18 to 180 K/ps, with its pressure corrected to DFT's, to 45% of their starting temperature, and then to 300 K in a few ps. VASP, in r²SCAN at one k-point, without spin, then relaxed each glass's atoms and volume at 0 K. So fast a quench leaves more disorder than a real glass has, and the composition may really crystallise or unmix.", "cell": "Number 4 of 6. One cell's values scatter about the glass's.", "atoms_in_the_cell": {"Ni": 69, "Si": 27, "Ta": 6}, "structure": {"method": "A learned potential's quench, relaxed in r²SCAN by VASP.", "cubic_cell_side_angstrom": 10.469, "positions_angstrom": {"Ni": [[9.2, 2.91, 7.55], [6.07, 7.2, 8.54], [7.92, 7.28, 10.06], [9.43, 2.78, 0.04], [3.34, 6.4, 2.23], [0.36, 6.31, 5.96], [4.37, 4.79, 0.32], [0.78, 2.47, 8.84], [2.27, 6.67, 10.4], [5.07, 4.19, 6.23], [0.18, 8.02, 3.63], [7.09, 3.68, 0.69], [2.98, 0.41, 4.94], [10.46, 3.63, 2.37], [6.17, 8.23, 5.71], [7.84, 1.62, 4.65], [1.96, 8.14, 6.0], [3.42, 8.71, 1.27], [0.24, 0.37, 0.11], [1.32, 1.91, 3.55], [3.33, 3.17, 7.61], [6.65, 0.67, 8.56], [8.84, 4.93, 9.37], [2.04, 1.31, 6.97], [2.91, 9.68, 7.73], [0.91, 3.58, 6.68], [2.65, 8.6, 3.74], [5.17, 8.81, 3.36], [9.7, 7.24, 8.02], [4.65, 5.22, 8.36], [9.46, 9.42, 1.84], [5.32, 0.06, 1.59], [0.84, 4.4, 0.13], [9.03, 0.9, 8.99], [4.0, 2.17, 3.24], [1.2, 4.39, 4.35], [6.69, 2.47, 6.92], [0.85, 5.95, 2.12], [8.0, 3.79, 3.08], [8.09, 3.98, 5.54], [5.34, 2.99, 9.18], [3.75, 4.63, 4.2], [5.26, 7.06, 0.54], [6.97, 1.34, 0.28], [10.42, 1.37, 5.84], [7.15, 5.89, 1.76], [2.98, 2.79, 10.12], [0.78, 5.4, 8.37], [8.11, 6.74, 6.1], [6.48, 1.99, 2.55], [4.15, 6.95, 4.82], [9.24, 7.13, 1.71], [2.89, 0.99, 1.12], [6.22, 9.2, 10.13], [9.59, 0.0, 3.99], [7.06, 4.8, 7.69], [7.35, 10.12, 2.94], [9.83, 8.61, 5.97], [4.36, 0.31, 9.77], [5.27, 9.37, 7.83], [1.87, 9.09, 9.89], [4.65, 1.94, 5.63], [5.4, 4.25, 2.48], [1.2, 10.21, 2.44], [3.88, 7.44, 7.39], [6.34, 0.17, 6.13], [7.65, 7.65, 3.66], [6.52, 5.56, 4.51], [9.92, 8.68, 9.92]], "Si": [[4.14, 9.11, 5.73], [3.49, 10.37, 2.84], [5.69, 6.25, 6.52], [1.6, 7.54, 8.18], [2.63, 2.84, 5.24], [9.79, 2.97, 4.41], [9.09, 4.85, 1.23], [1.08, 8.17, 1.43], [1.91, 6.46, 4.1], [8.42, 0.88, 6.8], [2.69, 4.71, 9.21], [5.4, 6.6, 2.92], [2.2, 0.81, 9.27], [8.25, 10.0, 0.11], [6.98, 8.27, 1.6], [4.06, 8.33, 9.52], [10.33, 6.5, 10.23], [4.58, 1.15, 7.7], [7.59, 2.84, 9.07], [1.01, 9.93, 4.92], [4.86, 2.4, 0.94], [9.34, 5.09, 7.06], [7.95, 9.39, 5.07], [1.02, 2.18, 1.01], [5.59, 0.56, 4.05], [6.49, 5.41, 9.89], [6.1, 3.27, 4.44]], "Ta": [[0.3, 10.02, 7.81], [2.74, 5.4, 6.49], [9.35, 5.75, 3.97], [8.97, 1.49, 2.09], [7.83, 8.94, 7.91], [2.62, 3.99, 2.05]]}}, "density": {"method": "The volume that VASP's r²SCAN gave after the learned potential's quench.", "known_error": "Against 31 measured amorphous metals it was 3% high on average, and its root-mean-square error in a change was 9%.", "g_per_cm3": 8.53}, "resistivity": {"method": "Calculated by the Kubo–Greenwood formula, in r²SCAN without spin, by our plane-wave PAW DFT code, at 500 eV on a shifted 3×3×3 mesh. The formula's delta function is broadened to a half-width of 0.1 eV at 1/e of its height. The conductivity is averaged over the axes. The structure is VASP's relaxed one, with no thermal motion, so the temperature enters only by the Fermi function. Spin–orbit coupling, localisation beyond the cell, and a real sample's impurities, voids and surfaces are left out.", "known_error": "It narrowly missed our bar on 93 measured amorphous metals with under 40% of Mn, Fe and Co. It was about 10% low on average, and the root-mean-square error of the logarithm was 26% (32% among films), against 53% for one constant. By a split made afterwards, the 71 that are based on transition metals give 21% against 28%, with 83% of clearly different pairs in the right order, where our bar is 85%. All ten that measure over 300 µΩ cm came out at 0.4 to 0.7 of that. Only one of the 93 held nitrogen, and none was a boride or phosphide of an early transition metal.", "cautions": ["Some of these results are doubtful; see the notes after them."], "at_300_k_microohm_cm": 151.0, "at_other_broadenings_microohm_cm": {"0.05 eV": 166.0, "0.2 eV": 154.0, "0.4 eV": 157.0}, "notes_on_the_results": {"cautions": ["In this cell, the program found no broadening at which the conductivity is level at 300 K.", "Among the checked alloys that were calculated at 100 to 200 µΩ cm, one constant did as well as this method (22%), so a small difference from another such alloy may not be real."]}}, "density_of_states": {"method": "Our sums over the same levels, in r²SCAN without spin, by our plane-wave PAW DFT code, each broadened by exp(−x²/s²) with s = 0.15 eV, and counting both spins.", "known_error": "It wasn't checked against measurements. A measured Sommerfeld coefficient is larger than the bare one, by the electrons' coupling to vibrations and spins.", "at_the_fermi_level_per_ev_and_atom": 0.55}, "run_times": ["r²SCAN ground state and Kubo–Greenwood sums in our DFT code (102 atoms): 171 s on 16 vCPUs (AMD EPYC)."]}